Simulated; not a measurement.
{"formula": "Pu2(CN2)3", "space_group": "C2/m", "property": "refractive index and optical absorption", "method": {"name": "r²SCAN by independent particles, moved to HSE06's gap, without excitons, local fields, phonons or spin–orbit coupling", "program": "dft", "known_error": "We have no test on magnets, and in our tests on 54 other crystals with direct gaps over 1.2 eV, it missed the refractive index measured below the gap by 3% on average."}, "notes": ["Spin–orbit coupling, which is left out, splits a partly filled f shell, and may change the gap and this spectrum markedly.", "The onsets share the error of HSE06's gap. We have no test on such magnets, and in our tests on four magnetic dioxides of actinides HSE06 missed the measured gap by 0.3 eV on average.", "The remaining notes are on the crystal's structure and ground state.", "A partly filled 5f shell has several states in r²SCAN, and a calculation can end in one that is up to 0.1 eV per atom above the lowest, with another gap and another ranking of the magnetic orders.", "r²SCAN puts the filled 5f levels of plutonium too high and the empty ones too low, so the real gap may be much wider than r²SCAN's.", "The ground state's two gaps alone don't show whether spin–orbit coupling has inverted the bands.", "r²SCAN can choose the wrong magnetic order, or give one to a crystal that really has none."], "caution": "The crystal's structure or ground state is in some doubt; see the notes after the results.", "values": {"refractive_index_at_long_wavelengths": 2.14, "electronic_permittivity": 4.58, "refractive_index_at_589_nm": 2.24, "refractive_index_at_589_nm_by_polarisation": {"along a": 1.91, "along b": 1.94, "perpendicular to the ab plane": 2.76}, "birefringence_at_long_wavelengths": 0.72, "birefringence_at_589_nm": 0.842, "abbe_number": null, "onset_of_direct_absorption_at_1_per_μm_eV": 2.76, "onset_above_band_gap_eV": 0.24, "onset_of_direct_absorption_at_10_per_μm_eV": 3.44, "direct_absorption_at_589_nm_per_μm": 0, "efficiency_of_an_ideal_solar_cell_0.5_μm_thick_by_direct_absorption_percent": 6.8}, "structure": {"cell": {"a": 14.727, "b": 3.954, "c": 5.304, "beta": 96.78}, "sites": [["Pu", "4i", 0.1352, 0, 0.5759], ["C", "2a", 0, 0, 0], ["C", "4i", 0.3312, 0, 0.9059], ["N", "4i", 0.0112, 0, 0.2325], ["N", "4i", 0.3138, 0, 0.6714], ["N", "4i", 0.3449, 0, 0.1358]], "relaxed_in": "r²SCAN", "starting_structure": "a calculated one, made by putting other elements into a structure from the Materials Project or the Crystallography Open Database and relaxing it with the learned potential PET-OMat"}, "ground_state": {"method": "r²SCAN", "program": "dft", "energy_above_hull_meV_per_atom": 0, "magnetic_order": "antiferromagnetic", "kind_of_order_is_decided_in_this_method": false}, "notes_on_the_results": {"notes": ["Every transition is moved up by 2.36 eV, which makes the least direct gap 2.76 eV, as in HSE06. The band gap in HSE06 is 2.52 eV, and without phonons nothing is absorbed between the two.", "The transition across r²SCAN's least direct gap is weak: its Kane energy 2|p|²/m is 0.06 eV, as a mean over polarisations. No transition at that point up to 3.0 eV higher has a mean Kane energy of 1 eV.", "Some polarisation reaches 1 per μm at 2.76 eV, and at 2.95 eV all of them do, a spread of 0.18 eV.", "Up to 10 eV, the mean ε₂, smoothed, has 5 peaks, of which the lowest in energy and the most prominent are 1.6 at 3.5 eV, 3.4 at 6.0 eV, 5.2 at 7.9 eV and 5.1 at 9.4 eV.", "The mean index rises by 0.1227 from 656 to 486 nm, for an Abbe number of 10.1, which doesn't count, since the crystal absorbs at or near those wavelengths.", "Sunlight (AM1.5G) offers 6.0 mA/cm² above the band gap of 2.52 eV, of which a film 500 nm thick on a mirror, with no reflection at its front, absorbs 3.4. With only the radiative loss of a perfect absorber with that gap, a film's efficiency would be 6.8%. That is as uncertain as the absorption near the edge.", "The shift exceeds the gap that it corrects, so the strength of the absorption near the edge is uncertain. Where that absorption is strong, the index is uncertain too, even at long wavelengths. In a magnet one shift for all transitions is crude, and those within an ion's own shell, which colour many such crystals, are missing. Local fields, which are strong in a molecule or a molecular ion, would lower the index most along its bonds, and can halve the birefringence. With Pu, spin–orbit coupling could lower the edge by as much as 1.2 eV. If p, d or f levels of Pu form a band edge, spin–orbit coupling mixes them, which can brighten a weak or forbidden transition, though not one that parity forbids, and can shrink the spread between polarisations. r²SCAN misplaces the f levels of Pu, so the transitions from or to them are unreliable.", "The remaining notes are on the crystal's structure and ground state.", "The ground state's moments on plutonium are the spins alone, without the orbital moments that spin–orbit coupling brings. The real moments on plutonium, and their order, may be quite different, or they may vanish.", "The magnetic order is undecided, since the lowest states are too close to rank with confidence.", "The gap depends on the order: in r²SCAN and on the same k-points, another state, with a net moment of 10.0 μB per formula unit, has a gap that is 0.07 eV narrower."]}, "run_times": {"this_property": ["HSE06 single point with band energies, 2 runs (22 atoms, 24 k-points, bands at 3 k-points, spin-polarised): 6.2 to 15 min each on 16 vCPUs.", "PBEsol+U single point, 2 runs (22 atoms, 12 k-points, spin-polarised): 14 to 27 s each on 4 vCPUs.", "PBEsol+U search for the lowest filling of the orbitals (22 atoms, 12 k-points, spin-polarised, light settings): 72 s on 4 vCPUs (Intel Xeon).", "r²SCAN single point with independent-particle optics, 2 runs (22 atoms, 120 k-points, spin-polarised): 57 s (1 k-point for the optics, 74 empty bands) and 16 min (114 empty bands) on 16 vCPUs (AMD EPYC).", "Together these used 10 vCPU-hours."]}}